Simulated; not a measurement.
{"formula": "Mg2Co5SnB2", "space_group": "P4/mbm", "property": "orbital make-up of the electronic states", "method": {"name": "r²SCAN, with Löwdin's projections of the states", "program": "our DFT code", "known_error": "In our tests on 61 crystals, our DFT code and VASP agreed within 0.05 eV on a centre and 1 point on a share nine times in ten, but another choice of orbitals often changes a share by 10 to 60% of itself, and typically moves a centre by 0.1 eV, or by 0.3 for an early metal's d and 0.7 for a metal's p."}, "notes": ["Our DFT code projects the states on free atoms' orbitals, made orthogonal by Löwdin's method, and our own script averages over energy, so counts and shares are approximate.", "A shell's centre is the mean energy of the middle 80% of its filled states, over all its element's atoms, and its marks are the means around their 10% and 90% points. Its count includes its share of the bonds, so a formally empty shell has one too.", "Energies are from the Fermi level, and states are counted down to −12 eV, or −17 for Sn 5s, Sn 5p and B 2p. A shell may have gaps between its marks, so its centre is a mean and needn't be a level. Weight in a distant band can pull a mark far out, and the centre too.", "Densities of states are of both spins, and are converged to about 5%, except beside narrow peaks and in dips. Those at the Fermi level are averaged over about 0.1 eV, so beside a steep edge they take in its tail.", "The rest of the states lies in shells that aren't named, such as most elements' outer s, or in no orbital, as between the atoms. Most metals' empty p shells aren't projected on, so their neighbours' counts and shares take in part of that weight.", "These states are calculated without spin–orbit coupling, which would split Sn 5p.", "The remaining notes are on the crystal's structure and ground state.", "r²SCAN puts the magnetic metals Cr, Fe and Co too low in energy beside many of their compounds, so one that has been made can seem unstable, most of all where that element is among its competing phases.", "r²SCAN can give a metal moments that are too large, or that the real one lacks, and can choose the wrong order."], "structure": {"cell": {"a": 8.881, "c": 2.893}, "sites": [["Mg", "4g", 0.1763, 0.6763, 0], ["Co", "2c", 0, 0.5, 0.5], ["Co", "8j", 0.0704, 0.2297, 0.5], ["Sn", "2a", 0, 0, 0], ["B", "4g", 0.3814, 0.8814, 0]], "relaxed_in": "r²SCAN", "starting_structure": "a calculated one from the Alexandria database"}, "values": {"filled_shells": {"Co 3d": {"electrons_per_atom": 8.0, "centre_eV": -1.78, "lower_mark_eV": -4.0, "upper_mark_eV": -0.6}, "Sn 5s": {"electrons_per_atom": 1.4, "centre_eV": -8.59, "lower_mark_eV": -11.2, "upper_mark_eV": -4.5}, "Sn 5p": {"electrons_per_atom": 3.2, "centre_eV": -4.16, "lower_mark_eV": -7.9, "upper_mark_eV": -1.6}, "B 2p": {"electrons_per_atom": 2.8, "centre_eV": -4.18, "lower_mark_eV": -6.5, "upper_mark_eV": -1.7}}, "states_at_the_fermi_level_per_eV_per_atom": 0.28, "mean_states_per_eV_per_atom_in_ranges_from_the_fermi_level": {"−1.5 to 0 eV": 1.45, "−0.3 to 0 eV": 0.38, "0 to 0.3 eV": 0.28, "0 to 1.5 eV": 0.42}, "shares_at_the_fermi_level_percent": {"Co 3d": 72, "B 2p": 9, "Sn 5p": 5, "Sn 5s": 1, "the rest": 15}, "states_at_the_fermi_level_per_eV_per_atom_of_its_element": {"Co 3d": 0.41, "Sn 5s": 0.015, "Sn 5p": 0.13, "B 2p": 0.12}}, "ground_state": {"method": "r²SCAN", "program": "our DFT code", "energy_above_hull_meV_per_atom": 80, "magnetic_order": "ferrimagnetic", "kind_of_order_is_decided_in_this_method": false}, "notes_on_the_results": {"notes": ["Within 1.5 eV of the Fermi level the density of states, per eV and atom and averaged over about 0.1 eV, is highest (2.30) at −1.10 eV. It stays above half of that from −1.63 to −0.43 eV, which reaches beyond those 1.5 eV. Within 1.5 eV of the Fermi level it is lowest (0.27) at +0.20 eV."]}, "run_times": {"this_property": ["Our DFT code, r²SCAN single point with density of states (20 atoms, 192 k-points, 1,472-point k-mesh for the density of states, spin-polarised): 7.0 min on 16 vCPUs (AMD EPYC)."]}}